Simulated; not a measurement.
{"formula": "Ti5Sb3N", "space_group": "P6_3/mcm", "property": "electric field gradients and quadrupole couplings", "method": {"name": "r²SCAN", "program": "dft", "known_error": "In our tests on 74 crystals, none a known magnet or with a U, 83 quadrupole couplings lay typically 10% from the measured ones, but small ones can be far off, and in four salts with nearly degenerate d orbitals Fe's Mössbauer splittings were mostly 1.6 to 3 times too large."}, "notes": ["The gradients are for atoms at rest. Vzz is the tensor's principal value of largest size. A coupling is the size of eQVzz/h, for the isotope's tabulated quadrupole moment Q (Stone, IAEA, INDC(NDS)-0833, 2021). A site's number counts its element's sites in the structure's order.", "Spin–orbit coupling is left out, which can move the gradients at and beside Sb. In our tests it moved some heavy elements' by next to nothing, and Bi's in Bi₂Se₃ by over half.", "The gradients are those of the magnetic state, whose order, uneven filling of the orbitals or slight distortion can give a site a gradient or an asymmetry that the structure's symmetry forbids. Where it makes a site's atoms differ, the largest is given. An NQR line leaves out the hyperfine field of that order, which would split it."], "caution": "Some of these results are doubtful; see the notes after them.", "values": {"sites": {"Ti1": {"Vzz_1e21_V_per_m2": -3.19, "asymmetry": 0.0, "isotope": "49Ti", "quadrupole_coupling_size_MHz": 19.1, "highest_NQR_line_MHz": 4.09}, "Ti2": {"Vzz_1e21_V_per_m2": 0.87, "asymmetry": 0.46, "isotope": "49Ti", "quadrupole_coupling_size_MHz": 5.21, "highest_NQR_line_MHz": 1.09}, "Sb": {"Vzz_1e21_V_per_m2": -18.2, "asymmetry": 0.86, "Vzz_axis": "at right angles to c", "isotope": "121Sb", "quadrupole_coupling_size_MHz": 239, "highest_NQR_line_MHz": 64.6}, "N": {"Vzz_1e21_V_per_m2": -0.45, "asymmetry": 0.0, "isotope": "14N", "quadrupole_coupling_size_MHz": 0.223, "highest_NQR_line_MHz": 0.167}}}, "structure": {"cell": {"a": 7.922, "c": 5.54}, "sites": [["Ti", "4d", "1/3", "2/3", 0], ["Ti", "6g", 0.2076, 0, 0.25], ["Sb", "6g", 0.5962, 0, 0.25], ["N", "2b", 0, 0, 0]], "relaxed_in": "r²SCAN", "starting_structure": "a calculated one from the Alexandria database"}, "ground_state": {"method": "r²SCAN", "program": "dft", "energy_above_hull_meV_per_atom": 49, "magnetic_order": "ferromagnetic", "kind_of_order_is_decided_in_this_method": false}, "notes_on_the_results": {"notes": ["By Löwdin's projections, Sb's p orbital along the axis of Vzz holds 1.35 electrons, and the two across it 1.22 each on average. These counts move charge from anions to cations, so they compare only between sites with like neighbours, and to about 0.03 electron. In our tests an imbalance of under 0.2 electron followed the gradient poorly.", "At Ti1, Ti2 and N, a coarser mesh of k-points may change the gradient by up to a quarter, or by 0.04 × 10²¹ V/m² where it is small.", "Where the asymmetry is near 1, Vzz's sign and axis say little.", "The remaining notes are on the crystal's structure and ground state.", "The magnetic order is undecided, since the lowest states are too close to rank with confidence. DFT often gives a metal weak moments that the real one lacks, so this one's may not be real."]}, "run_times": {"this_property": ["r²SCAN single point with electric field gradients, 2 runs (18 atoms, spin-polarised): 42 s (441 k-points) and 80 s (768 k-points) on 16 vCPUs (AMD EPYC).", "r²SCAN single point (18 atoms, 441 k-points, spin-polarised): 39 s on 16 vCPUs (AMD EPYC).", "Together these used 43 vCPU-minutes."]}}